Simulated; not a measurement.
{"formula": "K2Fe2O(BO3)2", "space_group": "P321", "property": "Bader charges", "method": {"name": "r²SCAN+U (U = 2.5 eV on Fe), with Bader's analysis of the density", "program": "our DFT code", "known_error": "In our tests on over 100 crystals, our DFT code's and VASP's mean charges of an element differed by 0.01 e in the median, and by about 0.3 e at most, in perchlorates, where our DFT code's match a calculation with all the electrons."}, "notes": ["Sites are numbered by element in the order of the structure's list, and are given only where an element's atoms differ by 0.05 e or more.", "A Bader charge is not an oxidation state: in a salt it's usually smaller, and in an alloy it also counts how the atoms share the space.", "Our own script averages the atoms' charges, and gives any maximum of the density on a bond between two like atoms of a non-metal or metalloid to those atoms.", "The remaining notes are on the crystal's structure and ground state.", "In our tests on oxides, the gap in r²SCAN with a U missed measured ones by 0.5 eV on average, and was about as often too wide as too narrow.", "r²SCAN+U can choose the wrong magnetic order, or give one to a crystal that really has none."], "structure": {"cell": {"a": 8.771, "c": 8.58}, "sites": [["K", "3e", 0.3491, 0, 0], ["K", "3f", 0.3226, 0, 0.5], ["Fe", "2c", 0, 0, 0.2112], ["Fe", "2d", "1/3", "2/3", 0.3071], ["Fe", "2d", "1/3", "2/3", 0.731], ["B", "6g", 0.001, 0.6658, 0.7583], ["O", "1a", 0, 0, 0], ["O", "2d", "1/3", "2/3", 0.519], ["O", "6g", 0.0703, 0.8394, 0.2804], ["O", "6g", 0.1009, 0.5863, 0.2411], ["O", "6g", 0.1763, 0.7417, 0.7973]], "relaxed_in": "r²SCAN+U (U = 2.5 eV on Fe)", "starting_structure": "a measured one from the Crystallography Open Database"}, "values": {"mean_charges_e": {"K": 0.88, "Fe": 1.85, "B": 2.41, "O": -1.47}, "charges_of_unlike_sites_e": {"O1": -1.23, "O2": -1.24, "O3": -1.51, "O4": -1.5, "O5": -1.51}, "mean_basin_volumes_Å3": {"K": 20.1, "Fe": 9.8, "B": 1.8, "O": 18.0}}, "ground_state": {"method": "r²SCAN+U", "program": "our DFT code", "energy_above_hull_meV_per_atom": 18, "magnetic_order": "ferrimagnetic"}, "notes_on_the_results": {"notes": ["The remaining notes are on the crystal's structure and ground state.", "Its opposed Fe moments are equal, as in an antiferromagnet, and it counts as ferrimagnetic only because no symmetry relates their sites."]}, "run_times": {"this_property": ["Our DFT code, r²SCAN+U single point with Bader charges (39 atoms, 150 k-points, spin-polarised): 2.4 min on 16 vCPUs (AMD EPYC)."]}}